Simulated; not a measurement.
{"formula": "Ni3Sb", "space_group": "Pmmn", "property": "surface energy and work function", "of": {"face": "(1 0 0)", "termination": "Ni3Sb, with Ni3Sb at 2.12 Å beneath it as cut"}, "method": {"name": "r²SCAN on a slab", "program": "dft", "known_error": "In our r²SCAN tests, work functions were 0.2 eV too low on average and up to 0.7 (37 faces of 16 crystals), and five elements' mean surface energies within 21% of measurement; compounds' are untested."}, "notes": ["The slab has no spin, so any moment that Ni would take up at the face is left out.", "The surface stress is rough: in our test on one face of a metal, it went from 0.8 to 1.9 N/m with the mesh and the thickness.", "The cut breaks 25.4 Ni–Ni (2.58 to 2.63 Å) and 25.4 Ni–Sb (2.58 to 2.67 Å) bonds per nm², for the two new faces together.", "The slab is bare and stoichiometric. A learned potential (PET-OMat) chose its cut and starting positions, from which r²SCAN relaxed it. A reconstruction may have been missed, and no other thickness was tried.", "The values leave out spin–orbit coupling.", "The remaining notes are on the crystal's structure and ground state.", "A real form can lie above another if it is made at high pressure or temperature. DFT can also misrank two forms, as r²SCAN puts rutile above anatase, and hcp Co above bcc."], "caution": "The crystal's structure or ground state is in some doubt; see the notes after the results.", "structure": {"origin_choice": 2, "cell": {"a": 4.244, "b": 5.274, "c": 4.479}, "sites": [["Ni", "2a", 0.25, 0.25, 0.1844], ["Ni", "4e", 0.25, 0.0005, 0.6727], ["Sb", "2b", 0.25, 0.75, 0.1787]], "relaxed_in": "r²SCAN", "starting_structure": "a measured one from the Crystallography Open Database", "slab": {"atoms": 24, "thickness_A": 12.7, "surface_cell": {"a": 4.48, "b": 5.27, "gamma": 90.0}}}, "values": {"surface_energy_J_per_m2": 1.3, "work_function_eV": 4.72, "tensile_surface_stress_averaged_over_directions_N_per_m": 3.6, "outer_atoms_move_out_from_slab_middle_A": {"Ni": -0.08, "Sb": 0.15}}, "ground_state": {"method": "r²SCAN", "program": "dft", "energy_above_hull_meV_per_atom": 27, "magnetic_order": "none"}, "notes_on_the_results": {"notes": ["The remaining notes are on the crystal's structure and ground state.", "Another structure of this formula, one built by analogy with a form of Pt₃Sb, in space group I4/mmm, lies 7 meV per atom below the crystal."]}, "run_times": {"this_property": ["The learned potential PET-OMat, first guess at the structure, which DFT may not use (8 atoms): 10 s on 4 vCPUs (AMD EPYC).", "The learned potential PET-OMat, screening and relaxations of candidate slabs, 4 runs (at most 112 atoms): from 34 s (1 face) to 2.2 min (12 faces) on 16 vCPUs, summing to 4.1 min.", "r²SCAN relaxation in a fixed cell, 5 runs (cell with vacuum): from 20 s (24 atoms, 63 k-points, 3 steps) to 1.8 min (48 atoms, 45 k-points, 4 steps) on 16 vCPUs (AMD EPYC), summing to 4.5 min.", "r²SCAN single point, 7 runs: from 12 s (8 atoms, 13×13×13 k-mesh) to 2.1 min (48 atoms, 91 k-points, cell with vacuum) on 16 vCPUs (AMD EPYC), summing to 6.0 min.", "r²SCAN single point, 2 runs (8 atoms): 36 s (2,145 k-points) and 43 s (2,288 k-points) on 4 vCPUs (Intel Xeon 6975P-C).", "Together these used 4.0 vCPU-hours.", "These runs were for 5 cuts of its faces together."]}}